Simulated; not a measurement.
{"material": "amorphous Hf₂Lu₂O₇ on GaN", "family": "amorphous insulators on GaN and silicon carbide", "design": {"channel": "GaN", "host": "Hf", "guest": "Lu", "share": 0.5, "nitrogen": 0}, "what": "one cell of amorphous Hf₂Lu₂O₇", "formula": "Hf18Lu18O63", "method": "Quenched from the melt with the learned potential PET-MAD, which also gave the vibrations, and relaxed with its cell in r²SCAN (our DFT code). The gap with vibrations is from one snapshot, so its difference from the gap at rest is noisy. A gap is at Γ. It passes over one filled level for every 20 anions, and up to as many empty ones that are spread over fewer than ten atoms. The optical permittivity is from r²SCAN in VASP.", "check_against_measurements": {"summary": "Barriers for holes were compared with 18 photoemission values from three groups, mostly of simple oxides on GaN. A change of insulator within one group's values was 0.63 eV off, against 1.03 eV for predicting no change, but among the metal oxides alone it was hardly better than predicting no change. Barriers for electrons failed the same check (1.6 eV off, no better than no change), and oxynitrides, the interface's own dipole and the other properties are unchecked.", "properties": {"barrier for holes": {"bar": "missed, with an error in a change of 0.63 eV, where 0.5 was allowed and predicting no change gives 1.03", "least_change_taken_as_resolved": "0.65 eV"}}, "failed": {"barrier for electrons": "an error in a change of 1.63 eV, against a bar of 0.50 and 1.60 for predicting no change"}}, "known_limit": "Against 12 measured cases on GaN and SiC, ten of this method's conduction edges were within about 0.8 eV, as often high as low. MgO's was about 3 eV too low, and that of an oxide of Al and Ti 1.5 eV too high. So a change in the barrier for electrons between insulators was no better than predicting none.", "caveats": ["By our own rule, a cell is partly crystallised if its cations' strongest Bragg peak is over half a perfect crystal's. Glassy ones have 0.15 to 0.4 of it, and some lie between.", "The hybrid's gaps of these glasses can miss those of real films by about 2 eV either way. Silica's is 9.9 eV against a measured 8.9 (Afanas'ev and Stesmans, 2000), and MgO's barriers on GaN are 2.3 eV for holes and 0.1 for electrons, against a measured 1.2 and 2.8 (Supardan and colleagues, 2019)."], "quench_ps": 13.8, "partly_crystallised": false, "density_g_cm3": 9.266, "optical_permittivity_zz": 3.896, "gap_ev": {"r2scan": 4.346, "hse06": 5.469, "dielectric_dependent_pbe0": 6.276, "dielectric_dependent_pbe0_with_vibrations": 5.942}, "cations": {"Hf": {"anions_around": 6.278, "median_bond_angstrom": 2.11}, "Lu": {"anions_around": 6.667, "median_bond_angstrom": 2.262}}, "largest_force_left_ev_angstrom": 0.018, "structure_from_learned_potential": {"lattice_angstrom": [[10.974, 0.0, 0.0], [0.0, 10.974, 0.0], [0.0, 0.0, 10.974]], "sites_fractional": [["Hf", 0.0862, 0.0596, 0.4045], ["O", 0.9617, 0.9299, 0.4477], ["O", 0.5285, 0.2956, 0.6908], ["Lu", 0.3061, 0.9137, 0.8835], ["Hf", 0.9253, 0.5566, 0.5237], ["Lu", 0.0901, 0.124, 0.76], ["Lu", 0.0754, 0.3871, 0.0795], ["Hf", 0.2622, 0.5918, 0.5806], ["O", 0.9289, 0.2432, 0.1024], ["O", 0.8372, 0.5133, 0.697], ["O", 0.4518, 0.0797, 0.8902], ["Lu", 0.5451, 0.0867, 0.4457], ["O", 0.2147, 0.4632, 0.2121], ["O", 0.1684, 0.0566, 0.926], ["O", 0.6839, 0.2595, 0.4281], ["Lu", 0.049, 0.0846, 0.0731], ["Lu", 0.4043, 0.6027, 0.2483], ["O", 0.1476, 0.4753, 0.9254], ["Hf", 0.7906, 0.7017, 0.7628], ["Lu", 0.5345, 0.3839, 0.0678], ["O", 0.7, 0.8094, 0.8877], ["O", 0.7109, 0.0498, 0.5969], ["O", 0.9027, 0.7245, 0.6044], ["O", 0.7705, 0.264, 0.7287], ["Lu", 0.8711, 0.9483, 0.2712], ["Hf", 0.1077, 0.3266, 0.5273], ["O", 0.0817, 0.5779, 0.6688], ["O", 0.1878, 0.2315, 0.0999], ["Lu", 0.5426, 0.0643, 0.0779], ["Hf", 0.7592, 0.6082, 0.2954], ["Hf", 0.8188, 0.9461, 0.9237], ["O", 0.7681, 0.4537, 0.1808], ["O", 0.5727, 0.5128, 0.6225], ["O", 0.9168, 0.1357, 0.336], ["Hf", 0.5901, 0.8554, 0.2862], ["Hf", 0.5399, 0.6765, 0.5332], ["O", 0.7004, 0.0008, 0.3522], ["Hf", 0.3291, 0.8974, 0.5689], ["O", 0.6529, 0.3453, 0.9173], ["O", 0.7283, 0.6739, 0.1148], ["Hf", 0.0143, 0.4759, 0.803], ["O", 0.4297, 0.2246, 0.1138], ["O", 0.0526, 0.3229, 0.7164], ["O", 0.103, 0.9875, 0.2331], ["O", 0.3305, 0.5384, 0.7484], ["Lu", 0.7963, 0.2689, 0.2586], ["Lu", 0.8308, 0.2026, 0.5507], ["O", 0.6436, 0.8989, 0.1031], ["O", 0.7502, 0.529, 0.4565], ["O", 0.0359, 0.1469, 0.5678], ["O", 0.4351, 0.77, 0.9069], ["O", 0.9302, 0.6434, 0.8831], ["Lu", 0.3205, 0.2887, 0.2669], ["O", 0.6939, 0.5756, 0.8778], ["O", 0.2564, 0.9797, 0.4226], ["Lu", 0.2999, 0.9104, 0.2344], ["Hf", 0.1037, 0.5964, 0.2789], ["O", 0.4923, 0.8513, 0.4477], ["O", 0.9014, 0.875, 0.7764], ["O", 0.4295, 0.2392, 0.4202], ["O", 0.399, 0.7319, 0.6306], ["O", 0.6856, 0.2097, 0.1128], ["O", 0.3879, 0.3608, 0.9263], ["O", 0.9921, 0.5604, 0.1309], ["O", 0.5802, 0.6567, 0.3379], ["O", 0.2305, 0.7185, 0.2541], ["Lu", 0.7919, 0.8826, 0.529], ["O", 0.1877, 0.7578, 0.5516], ["Hf", 0.364, 0.3563, 0.7413], ["Hf", 0.6773, 0.4222, 0.75], ["O", 0.9367, 0.6341, 0.3538], ["Hf", 0.5729, 0.7387, 0.016], ["O", 0.469, 0.5743, 0.0544], ["Hf", 0.3131, 0.1814, 0.9688], ["O", 0.9001, 0.4021, 0.9378], ["O", 0.1893, 0.7562, 0.8707], ["O", 0.931, 0.1108, 0.8921], ["Lu", 0.3072, 0.6095, 0.9206], ["O", 0.6957, 0.0791, 0.9093], ["O", 0.9325, 0.3692, 0.4924], ["Lu", 0.5376, 0.3912, 0.4513], ["O", 0.4569, 0.7804, 0.173], ["O", 0.1178, 0.5161, 0.4488], ["O", 0.6708, 0.7597, 0.6301], ["O", 0.2026, 0.9513, 0.7015], ["O", 0.4523, 0.0261, 0.62], ["O", 0.261, 0.2162, 0.7858], ["O", 0.1606, 0.2353, 0.3788], ["Hf", 0.7994, 0.2354, 0.9571], ["O", 0.3937, 0.5669, 0.4513], ["O", 0.9064, 0.944, 0.0792], ["Hf", 0.8351, 0.561, 0.0206], ["O", 0.2716, 0.3894, 0.5823], ["O", 0.7654, 0.7926, 0.3413], ["Lu", 0.5833, 0.1121, 0.7428], ["O", 0.4788, 0.0105, 0.2684], ["O", 0.3358, 0.9955, 0.0665], ["Lu", 0.0754, 0.7855, 0.7124], ["O", 0.4799, 0.4199, 0.2608]]}, "structure_after_r2scan": {"lattice_angstrom": [[10.835, -0.254, -0.219], [-0.254, 11.238, -0.13], [-0.219, -0.13, 10.859]], "sites_fractional": [["Hf", 0.0839, 0.052, 0.3917], ["O", 0.9616, 0.9226, 0.4276], ["O", 0.5204, 0.3012, 0.7011], ["Lu", 0.3052, 0.913, 0.8898], ["Hf", 0.9208, 0.5455, 0.5163], ["Lu", 0.0889, 0.108, 0.7563], ["Lu", 0.085, 0.395, 0.0691], ["Hf", 0.2572, 0.5879, 0.5837], ["O", 0.9344, 0.2604, 0.1069], ["O", 0.8301, 0.4802, 0.6791], ["O", 0.4482, 0.0825, 0.8885], ["Lu", 0.547, 0.1, 0.4472], ["O", 0.2176, 0.4707, 0.2164], ["O", 0.1661, 0.0532, 0.9314], ["O", 0.6919, 0.2516, 0.4462], ["Lu", 0.0456, 0.0972, 0.0841], ["Lu", 0.397, 0.6039, 0.2478], ["O", 0.1592, 0.4752, 0.9115], ["Hf", 0.7848, 0.7088, 0.7617], ["Lu", 0.5451, 0.3846, 0.0836], ["O", 0.7106, 0.8174, 0.8918], ["O", 0.7418, 0.0573, 0.6341], ["O", 0.8957, 0.7067, 0.6035], ["O", 0.7469, 0.2651, 0.7653], ["Lu", 0.8477, 0.9382, 0.2501], ["Hf", 0.1006, 0.3186, 0.5133], ["O", 0.0793, 0.575, 0.6658], ["O", 0.193, 0.2412, 0.0966], ["Lu", 0.5461, 0.0627, 0.088], ["Hf", 0.7516, 0.6106, 0.2907], ["Hf", 0.8269, 0.9635, 0.9002], ["O", 0.7572, 0.4535, 0.1797], ["O", 0.5759, 0.5175, 0.6142], ["O", 0.9257, 0.1147, 0.2882], ["Hf", 0.5838, 0.8522, 0.3054], ["Hf", 0.5275, 0.6784, 0.5387], ["O", 0.7006, 0.9893, 0.3876], ["Hf", 0.3263, 0.8918, 0.5676], ["O", 0.6871, 0.3923, 0.9473], ["O", 0.7365, 0.6689, 0.106], ["Hf", 0.0099, 0.4726, 0.7959], ["O", 0.4361, 0.221, 0.1237], ["O", 0.0178, 0.3199, 0.6933], ["O", 0.1228, 0.9889, 0.2202], ["O", 0.3448, 0.5363, 0.7503], ["Lu", 0.819, 0.2755, 0.2751], ["Lu", 0.8372, 0.225, 0.5952], ["O", 0.6547, 0.9023, 0.131], ["O", 0.7465, 0.5074, 0.4376], ["O", 0.0314, 0.1406, 0.5572], ["O", 0.4423, 0.7804, 0.912], ["O", 0.921, 0.628, 0.87], ["Lu", 0.3205, 0.2946, 0.2671], ["O", 0.6807, 0.5884, 0.8571], ["O", 0.2513, 0.9775, 0.4273], ["Lu", 0.3008, 0.9081, 0.2389], ["Hf", 0.0987, 0.5962, 0.2783], ["O", 0.4578, 0.8309, 0.4398], ["O", 0.9087, 0.8817, 0.7568], ["O", 0.4359, 0.2478, 0.4194], ["O", 0.3949, 0.7324, 0.6424], ["O", 0.6877, 0.2174, 0.1208], ["O", 0.4033, 0.3509, 0.931], ["O", 0.989, 0.5524, 0.1268], ["O", 0.5766, 0.6549, 0.3476], ["O", 0.226, 0.7189, 0.2496], ["Lu", 0.8052, 0.8964, 0.5385], ["O", 0.1842, 0.7502, 0.5461], ["Hf", 0.3565, 0.3576, 0.7478], ["Hf", 0.6675, 0.4302, 0.754], ["O", 0.932, 0.6315, 0.3531], ["Hf", 0.5796, 0.7459, 0.0256], ["O", 0.4757, 0.5784, 0.054], ["Hf", 0.3159, 0.1798, 0.9719], ["O", 0.9169, 0.3977, 0.9346], ["O", 0.1915, 0.7509, 0.8661], ["O", 0.9331, 0.1269, 0.887], ["Lu", 0.3151, 0.6171, 0.9175], ["O", 0.693, 0.0803, 0.9219], ["O", 0.9266, 0.3531, 0.4531], ["Lu", 0.5601, 0.3978, 0.4464], ["O", 0.4586, 0.7787, 0.1737], ["O", 0.1087, 0.5093, 0.4463], ["O", 0.6703, 0.7709, 0.6224], ["O", 0.2033, 0.9467, 0.7032], ["O", 0.4632, 0.0234, 0.6121], ["O", 0.2436, 0.2228, 0.7915], ["O", 0.1616, 0.2291, 0.3713], ["Hf", 0.7992, 0.2429, 0.9645], ["O", 0.3792, 0.5686, 0.4515], ["O", 0.9069, 0.949, 0.0605], ["Hf", 0.8188, 0.5393, 0.0118], ["O", 0.258, 0.3896, 0.5882], ["O", 0.761, 0.7888, 0.3408], ["Lu", 0.5835, 0.1182, 0.749], ["O", 0.4845, 0.0095, 0.2786], ["O", 0.3463, 0.9921, 0.0704], ["Lu", 0.0747, 0.7767, 0.7061], ["O", 0.4802, 0.4289, 0.2636]]}, "run_times": ["r²SCAN and HSE06 on the channel's crystal in our DFT code (4 atoms): 11 s on 16 vCPUs (Intel Xeon).", "melt, quench and vibrations of the glass with PET-MAD, 6 runs (99 atoms): 1,200 to 2,535 s each on 4 vCPUs (AMD EPYC, Intel Xeon).", "r²SCAN relaxation of the glass in our DFT code, 6 runs (99 atoms): 207 to 644 s each on 16 vCPUs (AMD EPYC, Intel Xeon).", "levels of the glass in our DFT code, once with HSE06 and twice with dielectric-dependent PBE0, 6 runs (99 atoms): 538 to 1,775 s each on 16 vCPUs (AMD EPYC, Intel Xeon).", "melt and quench of the insulator on the channel with PET-MAD, 10 runs (287 atoms): 1,375 to 1,988 s each on 16 vCPUs (AMD EPYC).", "r²SCAN relaxation of the stack in our DFT code, 10 runs (377 atoms): 572 to 1,233 s each on 16 vCPUs (AMD EPYC, Intel Xeon)."]}